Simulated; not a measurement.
{"subject": "A step of wet etching: the Ga–O bond of Ga(OH)F(H₂O)–OGa(OH)₂(H₂O), attacked in water by H₃PO₄, with 3 further water molecules", "context": "The cluster is a free molecule that stands for one site of Ga₂O₃, with no lattice to hold it. A metal starts with at most four neighbours here, fewer than it has in many solids, and so may react far more easily than its film. Its levels include its uptake of water, which is taken to be fast, so they aren't like for like with a nonmetal's. It can take up only the case's own few waters, which it shares with any second metal, so it may still have too few. The etchant is met in hot phosphoric acid. Clusters and etchants are crossed systematically, so this needn't be a workable etch, and one step's rate isn't a film's etch rate.", "cluster_smiles": "[OH][Ga]([OH])(<-[OH2])[O:2][Ga:1]([OH])(<-[OH2])[F]", "etchant_smiles": "[OH:3]P(O)(O)=O", "numbered_atoms": "1 is the centre, 2 leaves it, and 3 or an atom like it attacks. Protons on N, O, S and halogens are free to move, so the names are of the starting forms.", "total_charge": 0, "method": {"search": "A learned potential (OrbMol-v2), with a correction for the solvent that we fitted to DFT, searched at random for the complexes, intermediates and saddles, with protons passing directly or by way of the other molecules. It kept only paths on which the named etchant breaks the named bond, though a water may bind the centre too, and which leave the cluster's other bonds whole. So an attack by another of the molecules, on another bond or on a capping group may be faster. It also left out structures with a further bridge to a metal, which can be much lower. Most of that search ran on a quicker network that we taught to copy the potential, which then refined the lowest. A second search tried more of the waters on each metal, and other ways of sharing them and their protons, at the minima and saddles of the likelier paths, and a third did so again at those that then seemed to decide the barrier. DFT converged those that seemed clearly lower, and ωB97M-V chose among them. B3LYP-D4 binds each of a metal's ligands about 10 kJ/mol more weakly than ωB97M-V. That, and its liking for H₃O⁺, were then allowed for in choosing those forms, the paths and the side wells. All structures are closed shells, so no path by way of radicals, or of the solid's own electrons and holes, was searched.", "structures_and_vibrations": "B3LYP-D4 in PySCF, in a C-PCM continuum of water with SMD's radii (but at least 2 Å for metals), then converged the lowest candidates, followed each saddle downhill to both its ends by relaxations in short steps, and gave the vibrations, by differences of its forces. Its basis is def2-SVP on H to F, and def2-TZVP on heavier atoms without the main groups' f functions, with diffuse functions on N, chalcogens and halogens. Every structure, vibration and energy here is from DFT or beyond. ", "energies": "Final energies are single points by PySCF, in the def2-TZVPD basis with density fitting, in SMD's continuum of water at 25 °C, with SMD18's radii for Br and I and at least 2 Å for each metal. Elements past Kr have def2's scalar-relativistic core potentials, and there is no other relativity, no spin–orbit coupling and no counterpoise correction. The second continuum is C-PCM, with 1.2 times the van der Waals radii (1.32 Å for H, and at least 2.4 Å for metals) and no surface tensions. The values in a vacuum are on the same structures. There most ions with two or more negative charges don't bind their last electrons, which only the basis holds in. CCSD(T) is a composite estimate of its basis limit in a vacuum, with ωB97M-V's solvation energy added: Hartree–Fock in quadruple zeta, MP2's correlation extrapolated from triple and quadruple zeta (both by PySCF), and Psi4's DLPNO-CCSD(T) less its local MP2 in triple zeta, with its normal cut-offs, but for a tight one on pairs and looser ones on triples. The bases are jun-cc-pV(n+d)Z for H, B to F and Al to Cl, cc-pwCVnZ for the d block, and aug-cc-pwCVnZ less its highest diffuse shell for the heavier p block, with core potentials from Cu on. The d block's outer cores and the heavier p block's d shells are correlated, and other cores are frozen. On 14 small reactions of ours, the local approximation was 0.014 eV (0.6% of their mean size) from canonical CCSD(T) on average, and at most 0.04 eV (3%), and bound every complex a little too weakly.", "charges_and_bond_orders": "Charges, Wiberg's bond orders (both in intrinsic atomic orbitals) and frontier levels are ωB97M-V's in SMD. Atoms are numbered by their lines in that point's own structure, and angles are in degrees.", "free_energies": "A free energy adds to each method's energy the zero-point and thermal terms of a rigid rotor and harmonic oscillator, with Grimme's free-rotor entropy for soft modes, at 1 mol/L. Each state is the lowest arrangement that was found for it, with no symmetry number or entropy of conformers, so values are for one bond. Changes of conformer and of hydrogen bonds, the moves of protons away from an intermediate's centre or within the reactants' and products' complexes, and a metal's uptake of water are all taken to be fast.", "barriers_and_rates": "The barrier is the largest rise in free energy along the path, from the separate reactants, their complex, or any intermediate that is reached before that rise's top. B3LYP-D4, with estimated thermal terms, judges which minima off the path are so reached. But where such a minimum seemed deep enough to raise the barrier, and its way in lay within about 30 kJ/mol of that top, ωB97M-V at 25 °C settles it for all methods. Every method's barrier is along the path that is lowest by ωB97M-V, which needn't be its own lowest. Rates are Eyring's, with no tunnelling or recrossing. The continuum is that of pure water at 25 °C at every temperature, which is a rough stand-in for a hot or concentrated bath, and its own entropy is counted in the energy. Bringing molecules together costs a gas's entropy here, so a barrier from the separate reactants probably grows too fast with temperature, by roughly 15 kJ/mol in 100 K, and these rates give no reliable activation energy."}, "known_errors": "These calculations missed their check against measurements, in every method. On 31 measured rates of molecules in water, ωB97M-V's barriers are 13 kJ/mol (17%) off on average, which is over a hundredfold in rate. It orders 49 of 53 clearly different pairs of molecules' rates rightly, but its differences are about as far off as the measured ones are large. Against 19 etch rates of Si, Ge and their compounds, each taken as one site's barrier, it's 27 kJ/mol (30%) off, and orders only 16 of 21 clear pairs rightly, so it doesn't predict selectivities. Its 22 activation energies are 30 kJ/mol (51%) too low on average. No molecule tested an oxidation, fluoride's attack on Si, or any bond of Si or Ge but Si–O, and nothing tested HfO₂, ZrO₂, a low-k film or any III–V compound but AlN. For metals, ωB97M-V's barriers are 15 kJ/mol (29%) too low on average for eight exchanges on dissolved Al and Ga. Against nine etch rates of metals' oxides they are 44 (54%) too low, and order only 8 of 14 clear pairs rightly. In our own tests, three new searches in place of the one, with an earlier and less thorough way of following them up, moved 102 barriers by 4 kJ/mol (6%) on average, 13 of them by over 10, and by at most 26. Converging and vibrating the structures again in a triple-zeta basis on every atom moved 21 smaller cases' barriers by 1.2 kJ/mol (1.4%) on average, and by at most 4. The forces leave out the grid's response. Adding it, on a finer grid, moved 34 structures' free energies by 0.3 kJ/mol on average (0.4% of a typical barrier), and by at most 3.", "separate_reactants": {"about": "The zero of every level is the cluster alone at 1 mol/L, and the etchant together with its waters at 1 mol/L, each in the continuum. The cluster's form has OH(Ga) and OH(Ga)(Ga) in place of the named form's O(Ga)(Ga) and OH₂(Ga), since none was found that is clearly lower by ωB97M-V. Its metal has taken up no more water there, so the other levels include any that it then binds.", "cluster": {"centre": "Ga6", "centre's_charge": 1.46, "centre's_neighbours": [{"atoms": "Ga6–O5", "group": "OH(Ga), which leaves", "length_ang": 1.92, "bond_order": 0.47, "charge": -0.82, "hydrogen_bonds_accepted": 0}, {"atoms": "Ga6–O7", "group": "OH", "length_ang": 1.855, "bond_order": 0.61, "charge": -0.85, "hydrogen_bonds_accepted": 1, "angle_from_the_leaving_atom": 100}, {"atoms": "Ga6–O8", "group": "OH", "length_ang": 1.824, "bond_order": 0.72, "charge": -0.93, "hydrogen_bonds_accepted": 0, "angle_from_the_leaving_atom": 113}, {"atoms": "Ga6–F9", "group": "F", "length_ang": 1.818, "bond_order": 0.58, "charge": -0.64, "hydrogen_bonds_accepted": 0, "angle_from_the_leaving_atom": 103}], "highest_filled_eV": -11.099, "lowest_empty_eV": 0.247}, "etchant_with_its_waters": {"molecules": "H₃PO₄ + 3 H₂O", "highest_filled_eV": -11.023, "imaginary_modes_counted_as_real_per_cm": ["14i"]}}, "mechanism": "binding first: the metal takes a new group, beside its waters or in place of one, and the bond breaks afterwards", "lowest_path_found": [{"point": "the reactants' complex", "molecules": "Ga₂H₁₂O₈F⁺ + H₂PO₄⁻ + H₂O", "free_energy_at_25_C_kJ_per_mol": {"ωB97M-V": -52.1, "PBE0-D3(BJ)": -50.1, "r²SCAN-D4": -68.1, "LC-ωPBE-D3(BJ)": -47.0, "ωB97M-V in C-PCM": -66.3}, "energy_without_thermal_terms_by_ωB97M-V_kJ_per_mol": -140.9, "centre": "Ga6", "centre's_charge": 1.37, "centre's_neighbours": [{"atoms": "Ga6–O5", "group": "OH(Ga), which leaves", "length_ang": 1.955, "bond_order": 0.45, "charge": -0.83, "hydrogen_bonds_accepted": 0}, {"atoms": "Ga6–O7", "group": "OH₂", "length_ang": 2.023, "bond_order": 0.38, "charge": -0.7, "hydrogen_bonds_accepted": 0, "angle_from_the_leaving_atom": 91}, {"atoms": "Ga6–O8", "group": "OH₂", "length_ang": 2.057, "bond_order": 0.36, "charge": -0.7, "hydrogen_bonds_accepted": 0, "angle_from_the_leaving_atom": 87}, {"atoms": "Ga6–F9", "group": "F", "length_ang": 1.858, "bond_order": 0.52, "charge": -0.66, "hydrogen_bonds_accepted": 0, "angle_from_the_leaving_atom": 175}, {"atoms": "Ga6–O16", "group": "OH₂", "length_ang": 2.033, "bond_order": 0.38, "charge": -0.7, "hydrogen_bonds_accepted": 0, "angle_from_the_leaving_atom": 92}, {"atoms": "Ga6–O17", "group": "OH₂", "length_ang": 2.022, "bond_order": 0.38, "charge": -0.7, "hydrogen_bonds_accepted": 0, "angle_from_the_leaving_atom": 89}]}, {"point": "saddle 1", "what": "Between the two ends of its descents, Ga6–O14 forms.", "unstable_mode_per_cm": "55i", "that_mode_mostly_changes": ["Ga6–O14"], "free_energy_at_25_C_kJ_per_mol": {"ωB97M-V": -24.8, "PBE0-D3(BJ)": -12.3, "r²SCAN-D4": -33.5, "LC-ωPBE-D3(BJ)": -12.1, "ωB97M-V in C-PCM": -32.7}, "energy_without_thermal_terms_by_ωB97M-V_kJ_per_mol": -114.7, "centre": "Ga6", "centre's_charge": 1.39, "centre's_neighbours": [{"atoms": "Ga6–O5", "group": "OH(Ga), which leaves", "length_ang": 1.898, "bond_order": 0.5, "charge": -0.82, "hydrogen_bonds_accepted": 0}, {"atoms": "Ga6–O7", "group": "OH", "length_ang": 1.82, "bond_order": 0.74, "charge": -0.92, "hydrogen_bonds_accepted": 0, "angle_from_the_leaving_atom": 120}, {"atoms": "Ga6–O8", "group": "OH", "length_ang": 1.87, "bond_order": 0.57, "charge": -0.84, "hydrogen_bonds_accepted": 2, "angle_from_the_leaving_atom": 104}, {"atoms": "Ga6–F9", "group": "F", "length_ang": 1.863, "bond_order": 0.5, "charge": -0.61, "hydrogen_bonds_accepted": 1, "angle_from_the_leaving_atom": 97}, {"atoms": "Ga6–O14", "group": "O(P)", "length_ang": 2.725, "bond_order": 0.12, "charge": -1.05, "hydrogen_bonds_accepted": 1, "angle_from_the_leaving_atom": 68}], "other_imaginary_modes_counted_as_real_per_cm": ["18i"]}, {"point": "intermediate 1", "what": "an intermediate with the bond whole, and a new group other than water on the metal", "molecules": "Ga₂H₁₂PO₁₁F + 2 H₂O", "free_energy_at_25_C_kJ_per_mol": {"ωB97M-V": -69.0, "PBE0-D3(BJ)": -59.8, "r²SCAN-D4": -78.7, "LC-ωPBE-D3(BJ)": -61.5, "ωB97M-V in C-PCM": -87.6}, "energy_without_thermal_terms_by_ωB97M-V_kJ_per_mol": -161.5, "centre": "Ga6", "centre's_charge": 1.35, "centre's_neighbours": [{"atoms": "Ga6–O5", "group": "OH(Ga), which leaves", "length_ang": 1.982, "bond_order": 0.41, "charge": -0.82, "hydrogen_bonds_accepted": 0}, {"atoms": "Ga6–O7", "group": "OH₂", "length_ang": 2.02, "bond_order": 0.39, "charge": -0.7, "hydrogen_bonds_accepted": 0, "angle_from_the_leaving_atom": 176}, {"atoms": "Ga6–O8", "group": "OH₂", "length_ang": 2.045, "bond_order": 0.36, "charge": -0.7, "hydrogen_bonds_accepted": 0, "angle_from_the_leaving_atom": 91}, {"atoms": "Ga6–F9", "group": "F", "length_ang": 1.864, "bond_order": 0.51, "charge": -0.67, "hydrogen_bonds_accepted": 0, "angle_from_the_leaving_atom": 92}, {"atoms": "Ga6–O13", "group": "O(P)", "length_ang": 1.921, "bond_order": 0.47, "charge": -0.98, "hydrogen_bonds_accepted": 0, "angle_from_the_leaving_atom": 90}, {"atoms": "Ga6–O17", "group": "OH₂", "length_ang": 2.063, "bond_order": 0.35, "charge": -0.69, "hydrogen_bonds_accepted": 0, "angle_from_the_leaving_atom": 88}]}, {"point": "saddle 2", "what": "Between the two ends of its descents, Ga6–O5 breaks.", "unstable_mode_per_cm": "60i", "that_mode_mostly_changes": ["O5–Ga6"], "free_energy_at_25_C_kJ_per_mol": {"ωB97M-V": -11.7, "PBE0-D3(BJ)": -11.1, "r²SCAN-D4": -26.6, "LC-ωPBE-D3(BJ)": -8.1, "ωB97M-V in C-PCM": -22.2}, "energy_without_thermal_terms_by_ωB97M-V_kJ_per_mol": -97.5, "centre": "Ga6", "centre's_charge": 1.41, "centre's_neighbours": [{"atoms": "Ga6–O5", "group": "OH(Ga), which leaves", "length_ang": 3.097, "bond_order": 0.08, "charge": -0.91, "hydrogen_bonds_accepted": 0}, {"atoms": "Ga6–O7", "group": "OH₂", "length_ang": 2.006, "bond_order": 0.41, "charge": -0.7, "hydrogen_bonds_accepted": 0, "angle_from_the_leaving_atom": 76}, {"atoms": "Ga6–O8", "group": "OH₂", "length_ang": 1.956, "bond_order": 0.44, "charge": -0.7, "hydrogen_bonds_accepted": 0, "angle_from_the_leaving_atom": 165}, {"atoms": "Ga6–F9", "group": "F", "length_ang": 1.82, "bond_order": 0.58, "charge": -0.63, "hydrogen_bonds_accepted": 0, "angle_from_the_leaving_atom": 74}, {"atoms": "Ga6–O13", "group": "O(P)", "length_ang": 1.86, "bond_order": 0.54, "charge": -0.96, "hydrogen_bonds_accepted": 0, "angle_from_the_leaving_atom": 68}, {"atoms": "Ga6–O16", "group": "OH₂", "length_ang": 2.019, "bond_order": 0.39, "charge": -0.7, "hydrogen_bonds_accepted": 0, "angle_from_the_leaving_atom": 104}]}, {"point": "the products' complex", "molecules": "GaH₁₀PO₈F⁺ + GaH₄O₄⁻ + H₂O", "free_energy_at_25_C_kJ_per_mol": {"ωB97M-V": -57.9, "PBE0-D3(BJ)": -52.4, "r²SCAN-D4": -72.4, "LC-ωPBE-D3(BJ)": -51.4, "ωB97M-V in C-PCM": -73.8}, "energy_without_thermal_terms_by_ωB97M-V_kJ_per_mol": -146.4, "centre": "Ga6", "centre's_charge": 1.35, "centre's_neighbours": [{"atoms": "Ga6–O5", "group": "OH(Ga), which leaves", "length_ang": 3.861, "bond_order": 0, "charge": -0.83, "hydrogen_bonds_accepted": 2}, {"atoms": "Ga6–O7", "group": "OH₂", "length_ang": 2.004, "bond_order": 0.4, "charge": -0.71, "hydrogen_bonds_accepted": 0}, {"atoms": "Ga6–O8", "group": "OH₂", "length_ang": 2.028, "bond_order": 0.38, "charge": -0.7, "hydrogen_bonds_accepted": 0}, {"atoms": "Ga6–F9", "group": "F", "length_ang": 1.856, "bond_order": 0.52, "charge": -0.66, "hydrogen_bonds_accepted": 0}, {"atoms": "Ga6–O14", "group": "O(P)", "length_ang": 1.919, "bond_order": 0.49, "charge": -0.98, "hydrogen_bonds_accepted": 0}, {"atoms": "Ga6–O16", "group": "OH₂", "length_ang": 2.096, "bond_order": 0.34, "charge": -0.68, "hydrogen_bonds_accepted": 0}, {"atoms": "Ga6–O17", "group": "OH₂", "length_ang": 2.032, "bond_order": 0.38, "charge": -0.69, "hydrogen_bonds_accepted": 0}]}], "barrier": {"at_25_C_kJ_per_mol": {"ωB97M-V": 57.3, "PBE0-D3(BJ)": 48.6, "r²SCAN-D4": 52.1, "LC-ωPBE-D3(BJ)": 53.4, "ωB97M-V in C-PCM": 65.4}, "range_over_the_methods_kJ_per_mol": 16.8, "that_range_as_percent_of_ωB97M-V's_barrier": 29, "by_ωB97M-V_it_runs": "from intermediate 1 to saddle 2", "its_parts_by_ωB97M-V_kJ_per_mol": {"energy_in_a_vacuum": 79.8, "the_continuum": -15.8, "zero_point_energy": -7.0, "thermal_enthalpy": -1.4, "minus_T_times_entropy": 1.7}, "the_same_rise_by_the_structures'_B3LYP-D4_kJ_per_mol": 52.9}, "rates": [{"celsius": 25, "barrier_by_ωB97M-V_kJ_per_mol": 57.3, "log10_of_the_rate_per_second_with_1_mol_per_L_of_etchant": {"ωB97M-V": 2.7, "PBE0-D3(BJ)": 4.3, "r²SCAN-D4": 3.7, "LC-ωPBE-D3(BJ)": 3.4, "ωB97M-V in C-PCM": 1.3}}, {"celsius": 80, "barrier_by_ωB97M-V_kJ_per_mol": 57.9, "log10_of_the_rate_per_second_with_1_mol_per_L_of_etchant": {"ωB97M-V": 4.3, "PBE0-D3(BJ)": 5.6, "r²SCAN-D4": 5.1, "LC-ωPBE-D3(BJ)": 4.9, "ωB97M-V in C-PCM": 3.1}}, {"celsius": 160, "barrier_by_ωB97M-V_kJ_per_mol": 58.8, "log10_of_the_rate_per_second_with_1_mol_per_L_of_etchant": {"ωB97M-V": 5.9, "PBE0-D3(BJ)": 6.9, "r²SCAN-D4": 6.5, "LC-ωPBE-D3(BJ)": 6.3, "ωB97M-V in C-PCM": 4.9}}], "net_reaction": {"about": "That bond's reaction with the neutral reagent, between separate molecules in the continuum with no explicit water, each at 1 mol/L but for water, which is pure. The form of [OH][Ga]([OH])(<-[OH2])[O][Ga]([OH])(<-[OH2])[F] that is used has OH(Ga) and OH(Ga)(Ga) in place of the named form's O(Ga)(Ga) and OH₂(Ga), since none was found that is clearly lower by ωB97M-V. Against eight measured equilibria, ωB97M-V's net reactions are 28 kJ/mol (109%) too favourable for the four in which HF replaces a borate's OH, and 6 (47%) off on average for the rest.", "smiles": "O=P(O)(O)O + [OH][Ga]([OH])(<-[OH2])[O][Ga]([OH])(<-[OH2])[F] >> O=P(O)(O)[O][Ga]([OH])(<-[OH2])[F] + [OH][Ga]([OH])([OH])<-[OH2]", "free_energy_at_25_C_kJ_per_mol": {"ωB97M-V": 1.9, "PBE0-D3(BJ)": 4.1, "r²SCAN-D4": 5.2, "LC-ωPBE-D3(BJ)": 3.1, "CCSD(T)": -0.5, "ωB97M-V in C-PCM": 5.3}, "energy_without_thermal_terms_by_ωB97M-V_kJ_per_mol": 5.4}, "other_saddles_or_held_points": {"about": "These are the structures' own B3LYP-D4 energies, with no thermal terms, above the reactants' complex. None is on the paths above.", "list": [{"between": ["intermediate 1", "an intermediate with the bond whole, and a new group other than water on the metal"], "is_a_saddle": true, "energy_kJ_per_mol": 22.4, "changing_bonds_ang": ["Ga–O 2.54"]}, {"between": ["intermediate 1", "an intermediate with the bond whole, and a new group other than water on the metal"], "is_a_saddle": true, "energy_kJ_per_mol": 27.5, "changing_bonds_ang": ["O–H 1.52", "O–H 1.21", "O–H 1.20", "O–H 1.03"]}, {"between": ["the reactants' complex", "an intermediate with the bond whole, and a new group other than water on the metal"], "is_a_saddle": true, "energy_kJ_per_mol": 45.2, "changing_bonds_ang": ["Ga–O 2.94"]}, {"between": ["the products' complex", "an intermediate with the bond whole, and a new group other than water on the metal"], "is_a_saddle": true, "energy_kJ_per_mol": 56.0, "changing_bonds_ang": ["O–Ga 2.83"]}, {"between": ["the reactants' complex", "an intermediate with the bond whole, and a new group other than water on the metal"], "is_a_saddle": true, "energy_kJ_per_mol": 73.3, "changing_bonds_ang": ["Ga–O 2.83"]}]}, "starts_in_the_search": 10524, "series": ["M(OH)F(H₂O)–OM(OH)₂(H₂O), in which what changes is the element M", "Ga(OH)F(H₂O)–OGa(OH)₂(H₂O) with each etchant"], "structures_ang": {"the separate cluster": ["O 0.891 -0.747 2.674", "Ga -0.085 0.346 1.592", "O -1.341 1.393 2.392", "O 1.098 1.487 0.544", "O -0.865 -0.582 0.114", "Ga -0.437 -0.618 -1.757", "O 0.762 0.796 -1.840", "O 0.236 -2.221 -2.307", "F -2.008 -0.177 -2.559", "H 1.490 -1.316 2.167", "H -1.280 1.352 3.359", "H 0.961 2.441 0.674", "H -1.562 -1.206 0.376", "H 1.567 0.588 -2.339", "H -0.465 -2.820 -2.608", "H 1.038 1.284 -0.482"], "the reactants' complex": ["O -1.502 -2.316 -0.710", "Ga -1.727 -0.896 0.476", "O -3.269 0.033 0.057", "O -1.533 -1.384 2.254", "O -0.341 0.320 0.058", "Ga 0.874 0.378 -1.472", "O 1.910 -1.199 -0.740", "O 2.007 1.702 -0.379", "F 2.070 0.567 -2.882", "O 2.459 -1.163 1.770", "P 1.793 -0.189 2.704", "O 1.281 1.086 2.059", "O 0.631 -0.867 3.535", "O 2.877 0.150 3.833", "O -2.793 1.516 -2.113", "O -0.223 -0.986 -2.503", "O -0.227 1.900 -2.221", "H -0.957 -3.026 -0.338", "H -4.045 -0.543 -0.021", "H -0.879 -0.588 -3.099", "H -0.005 2.106 -3.144", "H 2.744 -1.350 -1.212", "H 1.888 1.542 0.607", "H -0.232 -1.054 3.012", "H 2.957 1.630 -0.565", "H 2.581 0.803 4.490", "H 0.114 0.651 0.874", "H -3.287 2.345 -2.019", "H -3.021 0.974 -1.304", "H -0.738 -1.609 -1.878", "H 2.132 -1.168 0.256", "H -1.235 1.769 -2.178", "H -2.303 -1.136 2.789"], "saddle 1": ["O -2.970 -0.250 -1.799", "Ga -0.969 -0.742 -1.417", "O -1.266 -2.281 -2.430", "O -0.395 0.321 -3.114", "O -0.918 1.027 -0.534", "Ga 0.547 2.230 -0.452", "O 0.348 3.867 0.318", "O 2.027 1.139 -0.115", "F 0.675 2.580 -2.277", "O 1.960 0.317 2.356", "P 0.409 0.294 2.711", "O -0.170 -1.082 2.474", "O 0.404 0.471 4.305", "O -0.282 1.438 2.020", "O 0.956 -1.149 -0.974", "O 1.278 -2.857 1.025", "O -1.603 -1.560 0.351", "H -3.323 -0.618 -2.626", "H -0.525 -2.896 -2.339", "H 2.856 1.485 -0.480", "H 0.058 1.189 -2.959", "H 0.199 3.750 1.269", "H 2.110 0.639 1.410", "H 0.717 1.341 4.607", "H 2.203 -2.922 1.309", "H -3.142 0.706 -1.830", "H -2.540 -1.397 0.542", "H 1.477 -0.347 -0.685", "H 1.098 -1.840 -0.258", "H 0.176 -0.196 -3.705", "H 0.838 -2.270 1.688", "H -1.144 0.943 0.417", "H -1.085 -1.332 1.190"], "intermediate 1": ["O -0.107 4.345 0.047", "Ga -0.323 2.536 0.220", "O -0.271 1.850 1.956", "O -1.843 1.966 -0.722", "O 1.027 1.532 -0.658", "Ga 0.851 -0.348 -1.262", "O 0.565 -2.220 -1.966", "O 2.355 -0.933 -0.006", "F 2.082 -0.076 -2.635", "O -2.792 -0.362 0.006", "P -1.648 -1.062 0.855", "O -1.641 -0.356 2.277", "O -0.301 -0.733 0.226", "O -1.978 -2.509 1.013", "O 2.024 0.359 2.268", "O -0.142 -4.037 -0.235", "O -0.720 0.269 -2.450", "H 0.538 4.693 0.681", "H 1.202 0.907 2.190", "H -2.540 0.577 -0.267", "H -2.470 2.675 -0.929", "H 1.293 -2.549 -2.516", "H 2.263 -0.463 0.884", "H 3.238 -0.714 -0.346", "H 1.558 2.054 -1.278", "H -1.151 0.530 2.244", "H 0.341 -2.942 -1.289", "H -0.419 2.530 2.632", "H 1.858 -0.241 3.011", "H 0.563 -4.246 0.397", "H -0.824 -3.536 0.287", "H -1.256 0.954 -1.959", "H -1.335 -0.449 -2.675"], "saddle 2": ["O 0.593 4.789 1.066", "Ga 0.094 3.112 0.474", "O 0.554 1.938 1.900", "O -1.753 2.942 0.176", "O 0.885 2.492 -1.078", "Ga 1.304 -0.560 -0.768", "O 2.147 0.226 0.875", "O 1.768 -2.351 -0.131", "F 2.699 0.027 -1.779", "O -2.689 0.611 0.436", "P -1.539 -0.421 0.697", "O -0.972 -0.174 2.154", "O -0.422 -0.054 -0.295", "O -2.064 -1.819 0.592", "O -1.772 -2.586 -2.065", "O 0.490 -1.329 -2.447", "O -0.195 -3.776 0.640", "H 0.475 5.460 0.377", "H 0.842 2.404 2.700", "H -2.346 1.594 0.333", "H -2.260 3.574 0.708", "H 3.013 0.625 0.693", "H 0.979 -2.957 0.156", "H 2.391 -2.336 0.615", "H 1.801 2.797 -1.146", "H -0.408 0.667 2.191", "H 1.577 0.940 1.339", "H -2.485 -2.225 -2.614", "H -2.005 -2.342 -1.138", "H -0.384 -1.827 -2.327", "H 1.078 -1.893 -2.975", "H -0.937 -3.118 0.672", "H -0.458 -4.430 -0.028"], "the products' complex": ["O 2.475 -2.086 0.067", "Ga 2.092 -1.316 1.734", "O 3.090 -2.047 3.103", "O 2.394 0.518 1.649", "O 0.240 -1.472 2.073", "Ga -0.960 1.571 0.022", "O 0.806 2.248 0.685", "O -0.685 2.528 -1.744", "F -1.848 3.054 0.696", "O -1.096 -2.173 -0.038", "P -0.534 -1.310 -1.240", "O -1.600 -1.194 -2.289", "O 0.739 -2.045 -1.795", "O -0.047 0.035 -0.677", "O -1.256 1.034 -3.811", "O -2.780 0.872 -0.749", "O -1.334 0.581 1.757", "H -0.506 0.917 -4.414", "H 3.070 -3.015 3.081", "H -1.215 3.339 -1.812", "H -0.888 1.979 -2.572", "H 0.717 2.948 1.351", "H 3.301 0.733 1.386", "H 2.884 -2.960 0.159", "H -0.593 -2.008 0.828", "H 1.484 -2.099 -1.074", "H -1.345 1.159 2.537", "H -1.373 0.159 -3.362", "H 1.443 1.535 1.077", "H -3.386 0.534 -0.069", "H -2.651 0.137 -1.393", "H 0.057 -1.978 2.879", "H -0.695 -0.179 1.954"]}, "run_times": ["search by a learned potential (OrbMol-v2) plus a model of solvation (33 atoms): 819 s on 32 vCPUs (Intel Xeon).", "convergence of saddles, with the descents to their ends, by B3LYP-D4 in C-PCM water, in PySCF, 17 runs (33 atoms): 546 to 7,382 s each on 16 vCPUs (AMD EPYC, Intel Xeon).", "relaxation of the lowest candidates by B3LYP-D4 in C-PCM water, in PySCF, 9 runs (33 atoms): 341 to 1,399 s each on 16 vCPUs (AMD EPYC, Intel Xeon).", "search by a learned potential (OrbMol-v2) plus a model of solvation, 8 runs (14 to 33 atoms): 115 to 3,001 s each on 16 vCPUs (AMD EPYC, Intel Xeon).", "vibrations by B3LYP-D4 in C-PCM water, in PySCF, 20 runs (33 atoms): 780 to 1,502 s each on 32 vCPUs (AMD EPYC, Intel Xeon).", "def2-TZVPD single points in PySCF, in four functionals in SMD water, and in ωB97M-V also in C-PCM and a vacuum, 16 runs (33 atoms): 758 to 1,436 s each on 16 vCPUs (AMD EPYC, Intel Xeon).", "relaxation of the lowest candidates by B3LYP-D4 in C-PCM water, in PySCF, 3 runs (14 to 16 atoms): 171 to 326 s each on 8 vCPUs (AMD EPYC, Intel Xeon).", "vibrations by B3LYP-D4 in C-PCM water, in PySCF, 5 runs (14 to 17 atoms): 195 to 379 s each on 16 vCPUs (AMD EPYC).", "def2-TZVPD single points in PySCF, in four functionals in SMD water, and in ωB97M-V also in C-PCM and a vacuum, 7 runs (8 to 17 atoms): 104 to 445 s each on 4 vCPUs (AMD EPYC, Intel Xeon).", "relaxation of the lowest candidates by B3LYP-D4 in C-PCM water, in PySCF, 4 runs (8 to 17 atoms): 66 to 276 s each on 4 vCPUs (AMD EPYC, Intel Xeon).", "search by a learned potential (OrbMol-v2) plus a model of solvation, 2 runs (8 to 10 atoms): 161 to 220 s each on 4 vCPUs (AMD EPYC).", "vibrations by B3LYP-D4 in C-PCM water, in PySCF, 2 runs (8 to 10 atoms): 79 to 166 s each on 4 vCPUs (AMD EPYC)."]}